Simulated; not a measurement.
{"formula": "KSi2P3", "space_group": "C2/c", "property": "relaxed structure and ground state", "method": {"name": "r²SCAN", "program": "VASP 6.6.1", "in_general": "The crystal is relaxed with density functional theory in VASP, a plane-wave PAW code, using r²SCAN, a meta-GGA functional, with spin. DFT starts from a learned potential's guess (PET-MAD or PET-OMat) where that lies near the starting structure, and from the starting structure too where the guess goes far. A few collinear magnetic orders are tried wherever a moment survives, and the relaxation keeps the starting symmetry unless such an order lowers it. All this is at 0 K, for perfectly ordered crystals, without zero-point energy, spin–orbit coupling, a Hubbard U or long-range dispersion forces. VASP gives the energies, forces and stresses, and our own optimiser moves the atoms and the cell, with the stress corrected for the finite cutoff."}, "values": {"volume_Å3_per_atom": 22.6, "density_g_per_cm3": 2.31, "formation_energy_eV_per_atom": -0.443, "cohesive_energy_eV_per_atom": 3.84, "band_gap_eV": 1.23, "least_direct_gap_eV": 1.32, "magnetic_order": "none"}, "structure": {"cell": {"a": 10.172, "b": 10.172, "c": 21.117, "beta": 96.92}, "sites": [["K", "8f", 0.0791, 0.1878, 0.0677], ["K", "8f", 0.1703, 0.4372, 0.4322], ["Si", "4e", 0, 0.0605, 0.25], ["Si", "4e", 0, 0.5644, 0.25], ["Si", "8f", 0.031, 0.1876, 0.8739], ["Si", "8f", 0.2191, 0.4376, 0.6265], ["Si", "8f", 0.248, 0.1876, 0.75], ["P", "8f", 0.0787, 0.3129, 0.5638], ["P", "8f", 0.1021, 0.4307, 0.185], ["P", "8f", 0.1155, 0.0555, 0.6838], ["P", "8f", 0.1346, 0.1941, 0.315], ["P", "8f", 0.1486, 0.3196, 0.8162], ["P", "8f", 0.1718, 0.0623, 0.9363]], "relaxed_in": "r²SCAN", "starting_structure": "a measured one from the Crystallography Open Database", "before_relaxation": {"space_group": "C2/c", "cell": {"a": 10.133, "b": 10.138, "c": 21.118, "beta": 96.88}, "sites": [["K", "8f", 0.079, 0.1879, 0.067], ["K", "8f", 0.1706, 0.4373, 0.433], ["Si", "4e", 0, 0.061, 0.25], ["Si", "4e", 0, 0.564, 0.25], ["Si", "8f", 0.031, 0.1875, 0.8736], ["Si", "8f", 0.2192, 0.4375, 0.6266], ["Si", "8f", 0.2484, 0.1877, 0.75], ["P", "8f", 0.0787, 0.3125, 0.5639], ["P", "8f", 0.1013, 0.4301, 0.1847], ["P", "8f", 0.1156, 0.0556, 0.6838], ["P", "8f", 0.134, 0.1953, 0.3153], ["P", "8f", 0.1488, 0.3195, 0.8164], ["P", "8f", 0.1718, 0.0623, 0.9361]]}}, "measured": ["Measured at an unlisted temperature: a = 10.133 Å, b = 10.138 Å, c = 21.118 Å and β = 96.88° (Feng et al., Journal of Solid State Chemistry, 2013; COD 1562574). The relaxed volume is 0.7% larger. In the measured cell, the relaxed fractional coordinates put every atom within 0.02 Å of its measured place."], "notes_on_the_results": {"notes": ["Relaxed KSi₂P₃: space group C2/c, 48 atoms in the primitive cell, 22.60 Å³ per atom, 2.31 g/cm³", "Neighbours: K1 and K2 have 8 P at 3.29 to 3.60 Å and 2 K at 3.59 to 3.60 Å. Si1, Si2 and Si5 have 4 P at 2.26 to 2.27 Å [SiP₄ tetrahedron, angles 105 to 117°]. Si3 and Si4 have 4 P at 2.23 to 2.26 Å [SiP₄ tetrahedron, angles 107 to 115°]. P1 and P6 have 2 Si at 2.23 Å (108° apart) and 4 K at 3.29 to 3.60 Å. P2, P3, P4 and P5 have 3 Si at 2.25 to 2.27 Å and 2 K at 3.47 to 3.49 Å. The shortest Si–Si distance is 3.57 Å.", "Formation energy: −0.443 eV per atom, from bcc K (space group Im-3m), Si (space group Fd-3m) and black P (space group Cmce; measured enthalpies usually start from red P or else from white P, which lies higher).", "Magnetism: no moments survive from a start with parallel spins.", "Band gap (r²SCAN): 1.23 eV, indirect, from a point near k = (0.27, 0.27, 0) to Γ. At their nearest, the two edges' k-points lie 0.23 Å⁻¹ apart. The least direct gap is 1.32 eV, at Γ. Here k is in the reciprocal axes of the conventional cell."]}, "run_times": {"this_calculation": ["The learned potential PET-MAD, first guess at the structure, which DFT may not use (48 atoms): 13 s on 4 vCPUs (AMD EPYC).", "VASP, r²SCAN single point, 2 runs (48 atoms): 7.7 min (9 k-points, spin-polarised, light settings) and 8.2 min (18 k-points) on 16 vCPUs (Intel Xeon).", "The learned potential PET-OMat, finite-difference Hessian to precondition DFT's relaxation (48 atoms): 17 s on 4 vCPUs (AMD EPYC).", "VASP, r²SCAN relaxation (48 atoms, 9 k-points, 3 steps): 11 min on 16 vCPUs (Intel Xeon).", "VASP, r²SCAN single point with band energies (48 atoms, 15 k-points, bands at 86 k-points): 54 min on 16 vCPUs (Intel Xeon).", "Together these used 22 vCPU-hours."]}}